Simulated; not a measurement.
{"formula": "Sm3BeCrS7", "space_group": "P6_3", "property": "effective masses", "method": {"name": "r²SCAN without spin–orbit coupling or phonons, as the bare bands' conductivity masses, averaged over each edge's carriers at 300 K", "program": "Our DFT code and BoltzTraP2 26.3.1", "known_error": "We have no test on magnets or on bands as narrow as its electrons', whose masses depend strongly on the functional, and whose real carriers often hop as small polarons."}, "notes": ["A carrier's mass is the harmonic mean over directions.", "The distance to the next band is the least at one k-point, among the states within 0.1 eV of the edge.", "Real 4f levels, which are left out, can lie within the gap, and then take the place of a band edge.", "The moments are held in their order, which a real crystal may have lost at 300 K. Another order, even of nearly the same energy, can halve or double a heavy mass.", "The remaining notes are on the crystal's structure and ground state.", "Sm is calculated as trivalent, with its 4f electrons held in the core, so their moment and levels are left out. Its PAW file is pslibrary's, regenerated with an added f projector that was set by agreement with VASP.", "Sm's empty 4f level may really lie below the conduction band, and narrow the gap.", "r²SCAN can choose the wrong magnetic order, or give one to a crystal that really has none."], "caution": "The crystal's structure or ground state is in some doubt; see the notes after the results.", "structure": {"cell": {"a": 9.753, "c": 6.05}, "sites": [["Sm", "6c", 0.1538, 0.3934, 0], ["Be", "2b", "1/3", "2/3", 0.413], ["Cr", "2a", 0, 0, 0.322], ["S", "2b", "1/3", "2/3", 0.7608], ["S", "6c", 0.0906, 0.223, 0.5779], ["S", "6c", 0.1032, 0.58, 0.2832]], "relaxed_in": "r²SCAN", "starting_structure": "a calculated one from the Materials Project"}, "values": {"electron_mass_mₑ": 3.4, "electron_masses_by_direction_mₑ": {"in the ab plane": 9.0, "along c": 1.5}, "electron_density_of_states_mass_mₑ": 5.1, "effective_density_of_conduction_states_at_300_K_per_cm3": 2.9e+20, "conduction_bottom_at": "Γ", "distance_to_the_next_conduction_band_of_its_spin_eV": 0.0, "hole_mass_mₑ": 1.0, "hole_masses_by_direction_mₑ": {"in the ab plane": 1.4, "along c": 0.71}, "hole_density_of_states_mass_mₑ": 1.2, "effective_density_of_valence_states_at_300_K_per_cm3": 3.2e+19, "valence_top_at": "Γ", "distance_to_the_next_valence_band_of_its_spin_eV": 0.0}, "ground_state": {"method": "r²SCAN", "program": "our DFT code", "energy_above_hull_meV_per_atom": 34, "magnetic_order_without_4f_moments": "antiferromagnetic"}, "notes_on_the_results": {"notes": ["The remaining notes are on the crystal's structure and ground state.", "Without a U, the gap in r²SCAN of a compound with moments on an open d shell can be several times too narrow."]}, "run_times": {"this_property": ["Our DFT code, r²SCAN single point with band energies, 7 runs (24 atoms, 96 k-points, spin-polarised): from 36 s (bands at 1 k-point) to 3.1 min (bands at 320 k-points) on 16 vCPUs (AMD EPYC), summing to 12 min.", "BoltzTraP2, band interpolation and Boltzmann transport (24 atoms, 12 bands, 422 irreducible k-points): 24 s on 4 vCPUs (AMD EPYC).", "Together these used 3.1 vCPU-hours."]}}